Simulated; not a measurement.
{"formula": "MgAg6Al6", "space_group": "P6/mmm", "property": "relaxed structure and formation energy", "method": {"name": "r²SCAN", "program": "dft", "known_error": "On alloys and other crystals with few anions or none in our tests, it missed measured formation enthalpies by 0.05 eV per atom and volumes by 1.5% on average. Its competing phases and elements may have used any of our builds. Put on one zero, their energies agreed within 0.13 meV per atom in nine of ten, but about one magnetic run in fifty ended in another state."}, "notes": ["A learned potential took the relaxation's first steps, and DFT finished it. No distortion of lower symmetry was looked for, except any that an order of spins or orbitals brings, so the crystal may be unstable against one.", "The hull is built from a list of measured and predicted phases of these elements, in the same method. Most of those were relaxed by a learned potential and then loosely by DFT, which in a few left the potential's cell as it was.", "In our tests the cohesive energies of 22 transition metals missed by 0.4 eV per atom on average, and a compound carries its elements' errors in proportion.", "The states at the Fermi level are averaged over about 0.1 eV.", "A label such as Ag1 counts that element's sites, in the structure's order.", "The formation energy is relative to hcp Mg, fcc Ag and fcc Al.", "Our list of phases has no other structure of this formula, so none was compared."], "values": {"formation_energy_eV_per_atom": -0.016, "energy_above_hull_meV_per_atom": 59, "cohesive_energy_eV_per_atom": 3.13, "band_gap_eV": 0.0, "states_at_fermi_level_per_eV_per_atom": 0.21, "unenhanced_sommerfeld_coefficient_mJ_per_K2_per_mol_of_atoms": 0.49, "density_g_per_cm3": 6.19, "volume_Å3_per_atom": 17.19, "magnetic_order": "none", "dimensions_of_bonding": 3, "is_polar": false, "nearest_neighbours_Å": {"Al–Al": 2.67, "Ag–Al": 2.7, "Mg–Ag": 2.97}, "neighbours": {"Mg": "8 Ag (2 at 2.97 and 6 at 3.08 Å) and 12 Al at 3.47 Å", "Ag1": "6 Al at 2.70 Å, 3 Mg at 3.08 Å and 3 Ag at 3.08 Å", "Ag2": "6 Al at 2.77 Å and 9 Ag (3 at 3.08 and 6 at 3.45 Å)", "Ag3": "6 Al at 2.78 Å, 1 Mg at 2.97 Å and 7 Ag (1 at 3.10 and 6 at 3.45 Å)", "Al": "4 Al at 2.67 Å, 6 Ag (2 at 2.70, 2 at 2.77 and 2 at 2.78 Å) and 2 Mg at 3.47 Å [distorted icosahedron]"}, "lowest_mixture_of_other_formulas": [{"formula": "AgAl", "space_group": "Pmmn", "share_of_atoms": 0.615, "formation_energy_eV_per_atom": -0.043, "structure_is_from": "Alexandria"}, {"formula": "MgAg2Al", "space_group": "Fm-3m", "share_of_atoms": 0.308, "formation_energy_eV_per_atom": -0.158, "structure_is_from": "the Materials Project"}, {"formula": "Al", "share_of_atoms": 0.077}], "energy_above_that_mixture_meV_per_atom": 59}, "structure": {"cell": {"a": 5.342, "c": 9.04}, "sites": [["Mg", "1a", 0, 0, 0], ["Ag", "2c", "1/3", "2/3", 0], ["Ag", "2d", "1/3", "2/3", 0.5], ["Ag", "2e", 0, 0, 0.3285], ["Al", "6i", 0.5, 0, 0.2453]], "relaxed_in": "r²SCAN", "before_relaxation": {"source": "a calculated one from the Alexandria database", "space_group": "P6/mmm", "cell": {"a": 5.416, "c": 9.073}, "sites": [["Mg", "1a", 0, 0, 0], ["Ag", "2c", "1/3", "2/3", 0], ["Ag", "2d", "1/3", "2/3", 0.5], ["Ag", "2e", 0, 0, 0.3233], ["Al", "6i", 0.5, 0, 0.2462]]}}, "notes_on_the_results": {"notes": ["No lower state came from starting with parallel spins."]}, "run_times": {"relaxation_and_ground_state": ["The learned potential PET-MAD, first guess at the structure, which DFT may not use (13 atoms): 15 s on 4 vCPUs (AMD EPYC).", "r²SCAN single point, 5 runs (13 atoms): from 9 s (196 k-points, light settings) to 16 s (486 k-points) on 4 vCPUs (AMD EPYC), summing to 64 s.", "r²SCAN relaxation (13 atoms, 196 k-points, 7 steps): 8 s on 16 vCPUs (AMD EPYC).", "r²SCAN single point with band energies (13 atoms, 320 k-points, bands at 95 k-points): 13 s on 16 vCPUs (AMD EPYC).", "Together these used 11 vCPU-minutes."]}}